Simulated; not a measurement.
{"formula": "ScHfNi4", "space_group": "F-43m", "property": "orbital make-up of the electronic states", "method": {"name": "r²SCAN, with Löwdin's projections of the states", "program": "our DFT code", "known_error": "In our tests on 61 crystals, our DFT code and VASP agreed within 0.05 eV on a centre and 1 point on a share nine times in ten, but another choice of orbitals often changes a share by 10 to 60% of itself, and typically moves a centre by 0.1 eV, or by 0.3 for an early metal's d and 0.7 for a metal's p."}, "notes": ["Our DFT code projects the states on free atoms' orbitals, made orthogonal by Löwdin's method, and our own script averages over energy, so counts and shares are approximate.", "A shell's centre is the mean energy of the middle 80% of its filled states, over all its element's atoms, and its marks are the means around their 10% and 90% points. Its count includes its share of the bonds, so a formally empty shell has one too.", "Energies are from the Fermi level, and states are counted down to −12 eV, or −17 for Sc 3d and Hf 5d. A shell may have gaps between its marks, so its centre is a mean and needn't be a level. Weight in a distant band can pull a mark far out, and the centre too.", "Densities of states are of both spins, and are converged to about 5%, except beside narrow peaks and in dips. Those at the Fermi level are averaged over about 0.1 eV, so beside a steep edge they take in its tail.", "The rest of the states lies in shells that aren't named, such as most elements' outer s, or in no orbital, as between the atoms. Most metals' empty p shells aren't projected on, so their neighbours' counts and shares take in part of that weight.", "The d shell of Sc is wide enough to take in part of the neighbours' states, so its weight in the filled states and at the Fermi level can be too high.", "These states are calculated without spin–orbit coupling, which would split Hf 5d."], "values": {"filled_shells": {"Sc 3d": {"electrons_per_atom": 2.0, "centre_eV": -2.45, "lower_mark_eV": -4.7, "upper_mark_eV": -0.4}, "Hf 5d": {"electrons_per_atom": 3.2, "centre_eV": -2.73, "lower_mark_eV": -4.8, "upper_mark_eV": -0.6}, "Ni 3d": {"electrons_per_atom": 8.8, "centre_eV": -2.22, "lower_mark_eV": -3.7, "upper_mark_eV": -0.8}}, "states_at_the_fermi_level_per_eV_per_atom": 0.68, "mean_states_per_eV_per_atom_in_ranges_from_the_fermi_level": {"−1.5 to 0 eV": 1.47, "−0.3 to 0 eV": 0.77, "0 to 0.3 eV": 0.57, "0 to 1.5 eV": 1.09}, "shares_at_the_fermi_level_percent": {"Ni 3d": 49, "Hf 5d": 15, "Sc 3d": 12, "the rest": 24}, "states_at_the_fermi_level_per_eV_per_atom_of_its_element": {"Sc 3d": 0.49, "Hf 5d": 0.6, "Ni 3d": 0.5}}, "structure": {"cell": {"a": 6.851}, "sites": [["Sc", "4a", 0, 0, 0], ["Hf", "4c", 0.25, 0.25, 0.25], ["Ni", "16e", 0.6251, 0.6251, 0.6251]], "relaxed_in": "r²SCAN", "starting_structure": "a calculated one from the Alexandria database"}, "ground_state": {"method": "r²SCAN", "program": "our DFT code", "energy_above_hull_meV_per_atom": 24, "magnetic_order": "none"}, "notes_on_the_results": {"notes": ["Within 1.5 eV of the Fermi level the density of states, per eV and atom and averaged over about 0.1 eV, is highest (3.01) at −1.35 eV. It stays above half of that from −1.53 to −0.93 eV, which reaches beyond those 1.5 eV. Within 1.5 eV of the Fermi level it is lowest (0.50) at +0.50 eV."]}, "run_times": {"this_property": ["Our DFT code, r²SCAN single point with density of states (6 atoms, 9×9×9 k-mesh, 17×17×17 k-mesh for the density of states): 32 s on 4 vCPUs (AMD EPYC)."]}}